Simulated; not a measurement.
{"formula": "CdCr2S4", "space_group": "Fd-3m", "property": "relaxed structure and ground state", "method": {"name": "r²SCAN", "program": "ABINIT 10.8.3", "in_general": "The crystal is relaxed with density functional theory in ABINIT, a plane-wave PAW code, using r²SCAN, a meta-GGA functional, with spin. DFT starts from a learned potential's guess (PET-MAD or PET-OMat) where that lies near the starting structure, and from the starting structure too where the guess goes far. A few collinear magnetic orders are tried wherever a moment survives, and the relaxation keeps the starting symmetry unless such an order lowers it. All this is at 0 K, for perfectly ordered crystals, without zero-point energy, spin–orbit coupling, a Hubbard U or long-range dispersion forces. ABINIT's PAW files are the JTH set, which was made with PBE."}, "structure": {"origin_choice": 2, "cell": {"a": 10.291}, "sites": [["Cd", "8a", 0.125, 0.125, 0.125], ["Cr", "16d", 0.5, 0.5, 0.5], ["S", "32e", 0.2651, 0.2651, 0.2651]], "relaxed_in": "r²SCAN", "starting_structure": "a measured one from the Crystallography Open Database", "before_relaxation": {"space_group": "Fd-3m", "origin_choice": 2, "cell": {"a": 10.217}, "sites": [["Cd", "8a", 0.125, 0.125, 0.125], ["Cr", "16d", 0.5, 0.5, 0.5], ["S", "32e", 0.2643, 0.2643, 0.2643]]}}, "values": {"volume_Å3_per_atom": 19.46, "density_g_per_cm3": 4.2, "formation_energy_eV_per_atom": -1.026, "band_gap_eV": 1.31, "least_direct_gap_eV": 1.43, "magnetic_order": "ferromagnetic", "net_spin_moment_μB_per_formula_unit": 6.0, "largest_atomic_spin_moment_μB": 2.81}, "measured": ["Measured at an unlisted temperature: a = 10.217 Å (Physik (Berlin) 180, 244, 1992; COD 1541138). The relaxed volume is 2.2% larger. In the measured cell, the relaxed fractional coordinates put every atom within 0.02 Å of its measured place."], "notes_on_the_results": {"notes": ["Relaxed CdCr₂S₄: space group Fd-3m, 14 atoms in the primitive cell, 19.46 Å³ per atom, 4.20 g/cm³", "Neighbours: Cd has 4 S at 2.50 Å [CdS₄ tetrahedron]. Cr has 6 S at 2.43 Å [CrS₆ octahedron, angles 82 to 98°]. S has 3 Cr at 2.43 Å and 1 Cd at 2.50 Å. The shortest Cr–Cr distance is 3.64 Å.", "Formation energy: −1.026 eV per atom, from hcp Cd (space group P6_3/mmc), antiferromagnetic bcc Cr (space group Im-3m) and orthorhombic S₈ (space group Fddd).", "Magnetism: ferromagnetic, with a net moment of 6.00 μB per formula unit (μ₀M = 0.513 T). The moments within atomic spheres, whose radii are about 0.4 of each atom's shortest bond and so grow with it, are Cr 2.81, S −0.07 μB.", "This is the lowest state found from six collinear starts. On the structure relaxed from parallel spins, rougher runs with fewer k-points give the states these energies in meV per Cr, by the share of Cr–Cr pairs that are opposed: parallel, 0; 1/4 at 3.64 Å and half at 6.30 Å, +13.3; 1/3 at 3.64 Å and 2/3 at 6.30 Å, +16.0; 2/3 at 3.64 Å and 1/3 at 6.30 Å, +40. With each relaxed and with the full k-points, the best other state lies 12.9 meV per Cr higher. The gap depends on that small lead: on the k-points of the final runs in r²SCAN, the opposed order at +12.9 meV per Cr has a gap about 0.5 eV wider than this one's. The list leaves out further states, from +48 up.", "Band gap (r²SCAN): 1.31 eV, from the top of the valence bands at a point near k = (0.33, 0.33, 0) in the majority spin to the bottom of the conduction bands at Γ in the other. At their nearest, the two edges' k-points lie 0.29 Å⁻¹ apart. The least direct gap within one spin is 1.43 eV, at Γ. Here k is in the reciprocal axes of the conventional cell."]}, "run_times": {"this_calculation": ["ABINIT, r²SCAN single point, 10 runs: from 74 s (14 atoms, 16 k-points, light settings) to 65 min (14 atoms, 32 k-points, spin-polarised, light settings) on 16 vCPUs, summing to 3.2 h.", "The learned potential PET-OMat, finite-difference Hessian to precondition DFT's relaxation, 2 runs: 11 s (14 atoms) and 19 s (28 atoms) on 4 vCPUs (AMD EPYC).", "ABINIT, r²SCAN relaxation, 2 runs (16 k-points, spin-polarised): 65 min (28 atoms, 3 steps) and 72 min (14 atoms, 2 steps) on 16 vCPUs (AMD EPYC).", "ABINIT, r²SCAN single point with band energies (14 atoms, 4×4×4 k-mesh, bands at 30 k-points, spin-polarised): 3.0 h on 16 vCPUs (AMD EPYC).", "Together these used 137 vCPU-hours."]}}